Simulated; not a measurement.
{"formula": "VMoPd", "space_group": "P4/nmm", "property": "relaxed structure and formation energy", "method": {"name": "r²SCAN", "program": "dft", "known_error": "On magnetic metals in our tests, it missed measured formation enthalpies by 0.08 eV per atom and volumes by 2% on average. Its competing phases and elements may have used any of our builds. Put on one zero, their energies agreed within 0.13 meV per atom in nine of ten, but about one magnetic run in fifty ended in another state."}, "notes": ["A learned potential took the relaxation's first steps, and DFT finished it. No distortion of lower symmetry was looked for, except any that an order of spins or orbitals brings, so the crystal may be unstable against one.", "The hull is built from a list of measured and predicted phases of these elements, in the same method. Most of those were relaxed by a learned potential and then loosely by DFT, which in a few left the potential's cell as it was.", "In our tests the cohesive energies of 22 transition metals missed by 0.4 eV per atom on average, and a compound carries its elements' errors in proportion.", "The states at the Fermi level are averaged over about 0.1 eV.", "The formation energy is relative to bcc V, bcc Mo and fcc Pd (ferromagnetic in r²SCAN, unlike the real metal; the moments lower that metal by about 10 meV per Pd atom).", "Our list of phases has no other structure of this formula, so none was compared."], "caution": "Some of these results are doubtful; see the notes after them.", "structure": {"origin_choice": 2, "cell": {"a": 3.113, "c": 9.048}, "sites": [["V", "2c", 0.25, 0.25, 0.2445], ["Mo", "2c", 0.25, 0.25, 0.5856], ["Pd", "2c", 0.25, 0.25, 0.9046]], "relaxed_in": "r²SCAN", "before_relaxation": {"source": "a calculated one from the Alexandria database", "space_group": "P4/nmm", "origin_choice": 2, "cell": {"a": 3.135, "c": 9.101}, "sites": [["V", "2c", 0.25, 0.25, 0.2448], ["Mo", "2c", 0.25, 0.25, 0.5852], ["Pd", "2c", 0.25, 0.25, 0.9042]]}}, "values": {"formation_energy_eV_per_atom": -0.153, "energy_above_hull_meV_per_atom": 69, "cohesive_energy_eV_per_atom": 4.95, "band_gap_eV": 0.0, "states_at_fermi_level_per_eV_per_atom": 0.81, "unenhanced_sommerfeld_coefficient_mJ_per_K2_per_mol_of_atoms": 1.92, "density_g_per_cm3": 9.59, "volume_Å3_per_atom": 14.61, "magnetic_order": "ferromagnetic", "kind_of_order_is_decided_in_this_method": false, "net_moment_μB_per_formula_unit": 0.25, "dimensions_of_bonding": 3, "is_polar": false, "nearest_neighbours_Å": {"V–Pd": 2.58, "V–Mo": 2.68}, "neighbours": {"V": "5 Pd (4 at 2.58 and 1 at 3.08 Å), 5 Mo (4 at 2.68 and 1 at 3.09 Å) and 4 V at 3.11 Å", "Mo": "5 V (4 at 2.68 and 1 at 3.09 Å), 8 Mo (4 at 2.69 and 4 at 3.11 Å) and 1 Pd at 2.89 Å", "Pd": "5 V (4 at 2.58 and 1 at 3.08 Å), 8 Pd (4 at 2.80 and 4 at 3.11 Å) and 1 Mo at 2.89 Å"}, "lowest_mixture_of_other_formulas": [{"formula": "VMo2", "space_group": "I4/mmm", "share_of_atoms": 0.5, "formation_energy_eV_per_atom": -0.131, "structure_is_from": "Alexandria"}, {"formula": "VPd2", "space_group": "Immm", "share_of_atoms": 0.5, "formation_energy_eV_per_atom": -0.314, "structure_is_from": "the Materials Project"}], "energy_above_that_mixture_meV_per_atom": 69}, "notes_on_the_results": {"notes": ["The magnetic order is undecided, since the lowest states are too close to rank with confidence. DFT often gives a metal weak moments that the real one lacks, so this one's may not be real."]}, "run_times": {"relaxation_and_ground_state": ["The learned potential PET-OMat, first guess at the structure, which DFT may not use (6 atoms): 10 s on 4 vCPUs (AMD EPYC).", "r²SCAN single point, 9 runs: from 6 s (6 atoms, 384 k-points, light settings) to 41 s (12 atoms, 192 k-points, spin-polarised, light settings) on 4 vCPUs, summing to 2.5 min.", "r²SCAN single point, 3 runs (12 atoms, spin-polarised): from 17 s (484 k-points) to 26 s (192 k-points, light settings) on 16 vCPUs, summing to 66 s.", "r²SCAN relaxation, 3 runs: from 7 s (6 atoms, 968 k-points, 5 steps) to 14 s (12 atoms, 484 k-points, 5 steps) on 16 vCPUs (AMD EPYC), summing to 30 s.", "r²SCAN single point (12 atoms, 196 k-points, spin-polarised, light settings): 2.0 min on 4 vCPUs (AMD EPYC).", "r²SCAN single point with band energies (6 atoms, 968 k-points, bands at 234 k-points, spin-polarised): 12 s on 16 vCPUs (AMD EPYC).", "Together these used 47 vCPU-minutes."]}}